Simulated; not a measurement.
{"formula": "SeO2", "space_group": "P4_2/mbc", "property": "band gap under pressure", "method": {"name": "r²SCAN+rVV10, from cells of slightly less and more volume with the shape and atoms relaxed, at 0 K", "program": "dft", "known_error": "In our tests of r²SCAN on nine mostly stiff crystals without moments, the gap's dE/d ln V was on average 1.0 eV from the measured one and its dE/dP 7 meV per GPa, though a soft crystal's error per GPa can be many times that."}, "notes": ["Its molecules, chains or layers are only weakly bound to one another, so the modulus, and any slope per GPa, is rough.", "The remaining notes are on the crystal's structure and ground state.", "The gap in r²SCAN+rVV10 is typically 20 to 30% too narrow, by our tests."], "caution": "Some of these results are doubtful; see the notes after them.", "structure": {"cell": {"a": 8.283, "c": 5.065}, "sites": [["Se", "8h", 0.1352, 0.207, 0], ["O", "8g", 0.3622, 0.8622, 0.25], ["O", "8h", 0.0586, 0.8278, 0]], "relaxed_in": "r²SCAN+rVV10", "starting_structure": "a calculated one from the Materials Project"}, "values": {"gap_slope_with_pressure_meV_per_GPa": 20.7, "gap_slope_with_log_volume_eV": -0.59, "least_direct_gap_slope_with_log_volume_eV": 1.5, "hydrostatic_bulk_modulus_GPa": 28.4}, "ground_state": {"method": "r²SCAN+rVV10", "program": "dft", "energy_above_hull_meV_per_atom": 0, "band_gap_eV": 4.03, "magnetic_order": "none"}, "notes_on_the_results": {"notes": ["With 2% less and more volume (steps of 0.02 in ln V), and the shape and atoms relaxed, the pressure changes by +0.61 and −0.53 GPa, which is a bulk modulus of 28.4 GPa. Each 1% of volume changes a by 0.42% and c by 0.15%.", "The r²SCAN+rVV10 gap changes by +13 meV when squeezed and by −11 meV when stretched, so dE/d ln V is −0.59 eV and dE/dP is 20.7 meV per GPa.", "The least direct gap changes by −30 meV when squeezed and by +30 meV when stretched, so its dE/d ln V is 1.50 eV and its dE/dP is −52.8 meV per GPa.", "A slope of under 1 eV in the volume is within the method's error, so even its sign is unsure.", "The remaining notes are on the crystal's structure and ground state.", "The crystal's relaxation began in space group Pbam with 24 atoms in the primitive cell, and ended within 0.03 Å of the higher symmetry of space group P4_2/mbc."]}, "run_times": {"this_property": ["r²SCAN+rVV10 relaxation in a fixed cell, 6 runs (24 atoms, 128 k-points): from 18 s (1 step) to 80 s (7 steps) on 16 vCPUs (AMD EPYC), summing to 4.5 min.", "r²SCAN+rVV10 single point with band energies, 3 runs (24 atoms, 24 k-points, bands at 46 k-points): 16 to 21 s each on 16 vCPUs, summing to 55 s.", "Together these used 86 vCPU-minutes."]}}